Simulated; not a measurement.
{"formula": "Sc8Co2Sn", "space_group": "C2/m", "property": "relaxed structure and formation energy", "method": {"name": "r²SCAN", "program": "dft", "known_error": "On magnetic metals in our tests, it missed measured formation enthalpies by 0.08 eV per atom and volumes by 2% on average. Its competing phases and elements may have used any of our builds. Put on one zero, their energies agreed within 0.13 meV per atom in nine of ten, but about one magnetic run in fifty ended in another state."}, "notes": ["A learned potential took the relaxation's first steps, and DFT finished it. No distortion of lower symmetry was looked for, except any that an order of spins or orbitals brings, so the crystal may be unstable against one.", "The values with spin–orbit coupling rest on a further run, with no atom moved and the spins started along c. All the others leave it out.", "The hull is built from a list of measured and predicted phases of these elements, in the same method. Most of those were relaxed by a learned potential and then loosely by DFT, which in a few left the potential's cell as it was.", "In our tests the cohesive energies of 22 transition metals missed by 0.4 eV per atom on average, and a compound carries its elements' errors in proportion.", "The states at the Fermi level are averaged over about 0.1 eV.", "A label such as Sc1 counts that element's sites, in the structure's order.", "The formation energy is relative to hcp Sc (ferromagnetic in r²SCAN, unlike the real metal; the moments lower that metal by about 40 meV per Sc atom), ferromagnetic fcc Co (lower in r²SCAN than its usual form) and grey Sn.", "Our list of phases has no other structure of this formula, so none was compared.", "r²SCAN puts the magnetic metals Cr, Fe and Co too low in energy beside many of their compounds, so one that has been made can seem unstable, most of all where that element is among its competing phases. In our tests, the formation energies of CoSb, Co₂P, Zr₂Co, HfCo₂, FeGe, FeSi and Cr₃Si lay about 0.1 to 0.2 eV per atom above measured ones, but those of Pt's alloys with Cr or Fe (CrPt₃, FePt, FePt₃ and Fe₃Pt) lay about as far below. r²SCAN puts grey tin, the reference for Sn, about 0.1 eV per atom too far below white tin, the metal (against the real difference in Mehl et al., arXiv:2010.07168). So a metal's formation energy can be about 0.1 eV too high for each Sn atom, as our fit to measured intermetallics also finds, with a wide scatter. That changes its energy above the hull only where elemental Sn is a competing phase.", "r²SCAN can give a metal moments that are too large, or that the real one lacks, and can choose the wrong order."], "caution": "Some of these results are doubtful; see the notes after them.", "values": {"formation_energy_eV_per_atom": -0.213, "energy_above_hull_meV_per_atom": 85, "cohesive_energy_eV_per_atom": 4.3, "band_gap_eV": 0.0, "states_at_fermi_level_per_eV_per_atom": 0.73, "unenhanced_sommerfeld_coefficient_mJ_per_K2_per_mol_of_atoms": 1.72, "density_g_per_cm3": 4.19, "volume_Å3_per_atom": 21.46, "magnetic_order": "antiferromagnetic", "kind_of_order_is_decided_in_this_method": true, "net_moment_μB_per_formula_unit": 0.0, "formation_energy_with_spin_orbit_eV_per_atom": -0.213, "band_gap_with_spin_orbit_eV": 0.0, "states_at_fermi_level_with_spin_orbit_per_eV_per_atom": 0.73, "dimensions_of_bonding": 3, "is_polar": false, "nearest_neighbours_Å": {"Sc–Co": 2.51, "Sc–Sn": 3.11}, "neighbours": {"Sc1": "2 Co at 2.51 Å (146° apart), 1 Sn at 3.11 Å and 8 Sc at 3.17 to 3.39 Å", "Sc2": "2 Co at 2.77 Å, 8 Sc at 2.95 to 3.45 Å and 1 Sn at 3.11 Å", "Sc3": "2 Co at 2.68 and 2.72 Å (108° apart), 8 Sc at 3.10 to 3.45 Å and 2 Sn at 3.29 and 3.30 Å", "Co": "8 Sc at 2.51 to 2.77 Å [square antiprism]", "Sn": "12 Sc (4 at 3.11, 4 at 3.29 and 4 at 3.30 Å) [cuboctahedron]"}, "lowest_mixture_of_other_formulas": [{"formula": "Sc12Co5Sn", "space_group": "Immm", "share_of_atoms": 0.654, "formation_energy_eV_per_atom": -0.285, "structure_is_from": "Alexandria"}, {"formula": "Sc3Sn", "space_group": "P6_3/mmc", "share_of_atoms": 0.218, "formation_energy_eV_per_atom": -0.509, "structure_is_from": "the Materials Project"}, {"formula": "Sc", "share_of_atoms": 0.127}], "energy_above_that_mixture_meV_per_atom": 85}, "structure": {"cell": {"a": 8.218, "b": 12.309, "c": 4.792, "beta": 103.12}, "sites": [["Sc", "4g", 0, 0.2523, 0], ["Sc", "4i", 0.3881, 0, 0.2003], ["Sc", "8j", 0.1974, 0.132, 0.5756], ["Co", "4h", 0, 0.3119, 0.5], ["Sn", "2a", 0, 0, 0]], "relaxed_in": "r²SCAN", "before_relaxation": {"source": "a calculated one from the Alexandria database", "space_group": "C2/m", "cell": {"a": 8.145, "b": 12.343, "c": 4.821, "beta": 103.48}, "sites": [["Sc", "4g", 0, 0.2514, 0], ["Sc", "4i", 0.3901, 0, 0.1996], ["Sc", "8j", 0.1998, 0.1315, 0.5739], ["Co", "4h", 0, 0.3117, 0.5], ["Sn", "2a", 0, 0, 0]]}}, "notes_on_the_results": {"notes": ["In a separate calculation of its elastic constants at 0 K, a strain lowered the structure's energy, so it came out mechanically unstable. These values are for it undistorted."]}, "run_times": {"relaxation_and_ground_state": ["The learned potential PET-OMat, first guess at the structure, which DFT may not use (11 atoms): 9 s on 4 vCPUs (AMD EPYC).", "r²SCAN single point, 2 runs (11 atoms): 18 s (36 k-points, spin-polarised) and 19 s (200 k-points, light settings) on 4 vCPUs (AMD EPYC).", "r²SCAN single point, 18 runs (spin-polarised): from 18 s (11 atoms, 216 k-points, light settings) to 83 s (22 atoms, 120 k-points, light settings) on 16 vCPUs (AMD EPYC), summing to 14 min.", "r²SCAN relaxation, 3 runs (spin-polarised): from 41 s (11 atoms, 175 k-points, 6 steps) to 62 s (22 atoms, 105 k-points, 5 steps) on 16 vCPUs (AMD EPYC), summing to 2.4 min.", "r²SCAN single point with band energies (22 atoms, 192 k-points, bands at 167 k-points, spin-polarised): 2.4 min on 16 vCPUs (AMD EPYC).", "r²SCAN single point with density of states (22 atoms, 48 k-points, 384-point k-mesh for the density of states, spin-polarised): 70 s on 16 vCPUs (AMD EPYC).", "r²SCAN+SOC single point with density of states (22 atoms, 48 k-points, 384-point k-mesh for the density of states): 4.4 min on 16 vCPUs (AMD EPYC).", "Together these used 6.4 vCPU-hours."]}}